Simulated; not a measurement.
{"formula": "ZnO", "space_group": "P6_3mc", "property": "lattice thermal conductivity", "of": {"temperature_K": 300}, "method": {"name": "the phonons' Boltzmann equation with three-phonon, four-phonon and isotope scattering, and wave-like tunnelling between branches, on forces from r²SCAN", "program": "The DFT code, phono3py 4.13 and FourPhonon 1.3, with our own scripts for the force constants", "known_error": "In our test of r²SCAN near 300 K on 44 crystals that are bonded in three dimensions, it lay typically 13% above single crystals' measured values and 50% above polycrystals', and one in ten was off by a factor of 2."}, "notes": ["The conductivity is a mean over directions, for the perfect lattice as it is at 0 K, whether or not that survives to this temperature.", "The force constants were fitted to the forces in 108 randomly displaced supercells, with Born charges found by perturbation theory with r²SCAN.", "The strongest bonds set the cubic forces' share, which says little of a loosely held atom.", "The carriers' medians are weighted by the heat that each mode carries, and that of the free path needn't be the product of the other two. These medians follow whichever modes still carry the heat, so more scattering can raise them.", "Branches are counted from the lowest at each wavevector.", "The phonons' mesh has 1,445 wavevectors, and a listed mode's share of the heat is that of all its equivalent wavevectors together. The modes nearest Γ also stand for the longer waves that the mesh misses, so their shares, and those of the lowest frequencies, depend on the mesh.", "Tunnelling between branches is in the conductivity, and is left out of the shares of the heat and of the medians.", "The grains' walls are taken to scatter every phonon. The values by axis within one grain have the bulk crystal's tunnelling.", "An element's sites are numbered in the order in which the structure lists them.", "Wavevectors q are in the reciprocal axes of the conventional cell.", "The remaining notes are on the crystal's structure and ground state.", "A crystal with this formula and space group has been made, but this one began from another, predicted structure, and needn't have the same arrangement of atoms.", "The gap of an oxide of Zn, Cd, In or tetravalent Sn in r²SCAN is often half the real one."], "values": {"conductivity_W_per_m_K": 37, "conductivity_by_axis_W_per_m_K": {"a": 37, "b": 37, "c": 37}, "isotopically_pure_conductivity_W_per_m_K": 41, "conductivity_in_100_nm_grains_W_per_m_K": 18, "conductivity_by_axis_within_one_100_nm_grain_W_per_m_K": {"a": 19, "b": 19, "c": 17}, "frequency_below_which_heat_is_carried_in_100_nm_grains_cm-1": {"50%": 105, "90%": 202}, "percent_of_heat_by_the_lowest_three_branches_in_100_nm_grains": 38, "lattice_thermal_diffusivity_mm2_per_s": 13, "isochoric_heat_capacity_MJ_per_m3_K": 2.81, "heat_carriers": {"median_free_path_nm": 97, "median_speed_km_per_s": 2.7, "median_lifetime_ps": 39, "percent_of_heat_capacity_that_carries_half_the_heat": 2.3}, "frequency_below_which_heat_is_carried_cm-1": {"50%": 78, "90%": 160}, "percent_of_heat_by_frequency_cm-1": {"0 to 25": 4, "25 to 50": 22, "50 to 75": 22, "75 to 100": 19, "100 to 125": 11, "125 to 150": 9, "150 to 175": 5, "175 to 200": 2, "200 to 225": 2, "over 225": 3}, "percent_of_heat_by_branch": {"1": 14, "2": 18, "3": 24, "4": 8, "5": 7, "6": 3, "7 to 24": 25}, "modes_that_carry_the_most_heat": [{"branch": 3, "at": "q = (1/17, 0, 0)", "equivalent_wavevectors": 6, "frequency_cm-1": 42, "speed_km_per_s": 5.9, "lifetime_ps": 220, "percent_of_heat": 6.9}, {"branch": 3, "at": "q = (1/17, 0, 1/5)", "equivalent_wavevectors": 12, "frequency_cm-1": 54, "speed_km_per_s": 5.7, "lifetime_ps": 140, "percent_of_heat": 6.8}, {"branch": 3, "at": "q = (0, 0, 1/5)", "equivalent_wavevectors": 2, "frequency_cm-1": 42, "speed_km_per_s": 6.5, "lifetime_ps": 200, "percent_of_heat": 2.5}, {"branch": 2, "at": "q = (1/17, 0, 1/5)", "equivalent_wavevectors": 12, "frequency_cm-1": 28, "speed_km_per_s": 3.9, "lifetime_ps": 110, "percent_of_heat": 2.5}, {"branch": 5, "at": "q = (1/17, 0, 2/5)", "equivalent_wavevectors": 12, "frequency_cm-1": 84, "speed_km_per_s": 5.8, "lifetime_ps": 43, "percent_of_heat": 1.8}, {"branch": 1, "at": "q = (1/17, 0, 1/5)", "equivalent_wavevectors": 12, "frequency_cm-1": 24, "speed_km_per_s": 2.5, "lifetime_ps": 140, "percent_of_heat": 1.4}, {"branch": 2, "at": "q = (1/17, 0, 0)", "equivalent_wavevectors": 6, "frequency_cm-1": 19, "speed_km_per_s": 2.7, "lifetime_ps": 170, "percent_of_heat": 1.1}, {"branch": 2, "at": "q = (2/17, 1/17, 1/5)", "equivalent_wavevectors": 24, "frequency_cm-1": 52, "speed_km_per_s": 2.8, "lifetime_ps": 60, "percent_of_heat": 1.0}], "heat_capacity_weighted_anharmonic_linewidth_percent_of_frequency": 0.74, "cubic_forces_at_classical_thermal_displacements_percent_of_harmonic": 22, "four_phonon_percent_of_heat_carrying_phonons_scattering": 13, "tunnelling_percent_of_conductivity": 1}, "measured": ["Measured on ZnO (wurtzite, P63mc): thermal conductivity 0.54 W/(cm K) (approximate value).", "Measured on ZnO (wurtzite, P63mc): thermal conductivity 60 W/(m K) (in the basal plane).", "Measured on ZnO (wurtzite, P63mc): thermal conductivity 69 W/(m K) (along c).", "Measured on ZnO (wurtzite, P63mc): thermal conductivity 60 W/(m K) (300 K)."], "structure": {"cell": {"a": 3.226, "c": 10.473}, "sites": [["Zn", "2a", 0, 0, 0], ["Zn", "2b", "1/3", "2/3", 0.2502], ["O", "2a", 0, 0, 0.1887], ["O", "2b", "1/3", "2/3", 0.4385]], "relaxed_in": "r²SCAN", "starting_structure": "a calculated one from the Open Quantum Materials Database"}, "ground_state": {"method": "r²SCAN", "program": "dft", "energy_above_hull_meV_per_atom": 0, "magnetic_order": "none"}, "notes_on_the_results": {"notes": ["The conductivity would be 16% higher without four-phonon scattering, and 1% lower in the relaxation-time approximation.", "Our own correction for the longest sound waves, which phono3py's mesh samples poorly, gives 9% of the conductivity.", "By the fitted force constants, the lowest optical mode at Γ is 66 cm⁻¹, moving the atoms mostly perpendicular to c, with 84% of its kinetic energy on Zn (57% on Zn2 and 27% on Zn1) and 16% on O (11% on O1); and the lowest mode of the waves that double the cell, at A, is 38 cm⁻¹, moving the atoms mostly perpendicular to c, with 81% of its kinetic energy on Zn (41% on Zn2 and 40% on Zn1) and 19% on O. Under 40 cm⁻¹ the fit can be off by tens of cm⁻¹, and can hide a weak instability.", "A separate calculation of its harmonic spectrum, by frozen waves, found no imaginary mode at its own wavevectors."]}, "run_times": {"this_property": ["Drawing of randomly displaced supercells: 1 s on 4 vCPUs (AMD EPYC).", "r²SCAN single point, 88 runs: from 8 s (24 atoms, 20 k-points) to 23 s (40 atoms, 12 k-points) on 4 vCPUs (AMD EPYC), summing to 22 min.", "r²SCAN single point, 24 runs: from 6 s (40 atoms, 20 k-points) to 16 s (40 atoms, 36 k-points) on 16 vCPUs (AMD EPYC), summing to 3.8 min.", "r²SCAN DFPT permittivity and Born charges with their ground state (8 atoms, 300 k-points, 1,125-point k-mesh for the density and further k-points of its own for the field's response): 38 s on 16 vCPUs (AMD EPYC).", "phono3py and FourPhonon, phonon Boltzmann transport with three-phonon scattering and randomly sampled four-phonon processes, after a fit of force constants to given forces (8 atoms, 1,445 three-phonon q-points): 3.4 min on 16 vCPUs (Intel Xeon).", "Together these used 3.5 vCPU-hours."]}}